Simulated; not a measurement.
{"formula": "WMoS4", "space_group": "P-3m1", "property": "spin–orbit splittings at the band edges", "method": {"name": "r²SCAN with spin–orbit coupling", "program": "dft", "known_error": "In our tests on 11 semiconductors with no atom heavier than tellurium, r²SCAN's split-off energies were typically 5% under the measured ones (in Carrier and Wei, arXiv:cond-mat/0403409), while its gaps are usually too narrow, and its spin splittings have had only one test against measurement (Sakano et al., arXiv:1205.3005)."}, "notes": ["The bands, and so the gap, were made self-consistent with spin–orbit coupling, with no atom moved.", "The crystal has an inversion, which with time reversal keeps every level twofold, so no band's spins are split.", "Coordinates of k are in the reciprocal axes of the conventional cell."], "caution": "The crystal's structure or ground state is in some doubt; see the notes after the results.", "structure": {"cell": {"a": 3.172, "c": 24.925}, "sites": [["W", "2d", "1/3", "2/3", 0.1253], ["Mo", "2d", "1/3", "2/3", 0.6247], ["S", "2d", "1/3", "2/3", 0.3128], ["S", "2d", "1/3", "2/3", 0.4377], ["S", "2d", "1/3", "2/3", 0.8121], ["S", "2d", "1/3", "2/3", 0.9374]], "relaxed_in": "r²SCAN+rVV10", "starting_structure": "a calculated one from the Alexandria database"}, "values": {"r²SCAN_gap_without_the_coupling_eV": 0.98, "r²SCAN_gap_with_the_coupling_eV": 0.96, "valence_top_at": "Γ", "conduction_bottom_at": "near k = (0.33, 0.33, 0.06)", "valence_spin_splitting_meV": 0, "valence_spin_splitting_coefficient_α_eV_Å": 0, "conduction_spin_splitting_meV": 0, "conduction_spin_splitting_coefficient_α_eV_Å": 0}, "measured": ["Measured on MoWS4 (alloy, P63/mmc): band gap 1.4 eV (photoluminescence at ambient conditions)."], "ground_state": {"method": "r²SCAN+rVV10", "program": "dft", "energy_above_hull_meV_per_atom": 0, "magnetic_order": "none"}, "notes_on_the_results": {"notes": ["Without the coupling, neither edge is a threefold level that lies clear of the other bands, so no split-off energy is given.", "The remaining notes are on the crystal's structure and ground state.", "The crystal's relaxation moved far from the starting structure.", "At its size, the gap in r²SCAN+rVV10 is typically 20 to 40% too narrow, by our tests, and can be under half the real one."]}, "run_times": {"this_property": ["r²SCAN single point, 2 runs (12 atoms): 4 s (49 k-points) and 21 s (225 k-points) on 4 vCPUs.", "r²SCAN single point with band energies (12 atoms, 144 k-points, bands at 122 k-points): 8 s on 16 vCPUs (AMD EPYC).", "r²SCAN single point with band energies, 2 runs (12 atoms, 144 k-points): 6 s (bands at 21 k-points) and 20 s (bands at 17 k-points) on 4 vCPUs.", "r²SCAN+SOC single point with band energies (12 atoms, 144 k-points, with a search for the band edges over many further k-points): 17 s on 16 vCPUs (AMD EPYC).", "Together these used 10 vCPU-minutes."]}}